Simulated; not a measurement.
{"formula": "Ca3Gd4O9", "space_group": "R3", "property": "electric field gradients and quadrupole couplings", "method": {"name": "r²SCAN", "program": "dft", "known_error": "In our tests on 74 crystals, none a known magnet or with a U, 83 quadrupole couplings lay typically 10% from the measured ones, but small ones can be far off, and in four salts with nearly degenerate d orbitals Fe's Mössbauer splittings were mostly 1.6 to 3 times too large."}, "notes": ["The gradients are for atoms at rest. Vzz is the tensor's principal value of largest size. A coupling is the size of eQVzz/h, for the isotope's tabulated quadrupole moment Q (Stone, IAEA, INDC(NDS)-0833, 2021). A site's number counts its element's sites in the structure's order.", "Spin–orbit coupling is left out, which can move the gradients at and beside Gd. In our tests it moved some heavy elements' by next to nothing, and Bi's in Bi₂Se₃ by over half.", "The gradient at Gd1, Gd2, Gd3 and Gd4 is less sure than the known error says: in our tests on three metals, Gd's was 0.4 to 1.6 times the measured one.", "The gradients are those of the magnetic state, whose order, uneven filling of the orbitals or slight distortion can give a site a gradient or an asymmetry that the structure's symmetry forbids. Where it makes a site's atoms differ, the largest is given. An NQR line leaves out the hyperfine field of that order, which would split it.", "The remaining notes are on the crystal's structure and ground state.", "The gap in r²SCAN is typically 20 to 30% too narrow, by our tests.", "r²SCAN can choose the wrong magnetic order, or give one to a crystal that really has none."], "caution": "Some of these results are doubtful; see the notes after them.", "values": {"sites": {"Ca1": {"Vzz_1e21_V_per_m2": 2.0, "asymmetry": 0.0, "isotope": "43Ca", "quadrupole_coupling_size_MHz": 1.98, "highest_NQR_line_MHz": 0.424}, "Ca2": {"Vzz_1e21_V_per_m2": 3.12, "asymmetry": 0.0, "isotope": "43Ca", "quadrupole_coupling_size_MHz": 3.08, "highest_NQR_line_MHz": 0.66}, "Ca3": {"Vzz_1e21_V_per_m2": 4.64, "asymmetry": 0.0, "isotope": "43Ca", "quadrupole_coupling_size_MHz": 4.58, "highest_NQR_line_MHz": 0.981}, "Gd1": {"Vzz_1e21_V_per_m2": -8.33, "asymmetry": 0.0, "isotope": "155Gd", "quadrupole_coupling_size_MHz": 256, "highest_NQR_line_MHz": 128}, "Gd2": {"Vzz_1e21_V_per_m2": -15.8, "asymmetry": 0.0, "isotope": "155Gd", "quadrupole_coupling_size_MHz": 484, "highest_NQR_line_MHz": 242}, "Gd3": {"Vzz_1e21_V_per_m2": 2.28, "asymmetry": 0.0, "isotope": "155Gd", "quadrupole_coupling_size_MHz": 69.9, "highest_NQR_line_MHz": 34.9}, "Gd4": {"Vzz_1e21_V_per_m2": -0.82, "asymmetry": 0.0, "isotope": "155Gd", "quadrupole_coupling_size_MHz": 25.1, "highest_NQR_line_MHz": 12.6}, "O1": {"Vzz_1e21_V_per_m2": -0.89, "asymmetry": 0.62, "Vzz_axis": "towards a neighbouring Gd", "isotope": "17O", "quadrupole_coupling_size_MHz": 0.551, "highest_NQR_line_MHz": 0.155}, "O2": {"Vzz_1e21_V_per_m2": 2.85, "asymmetry": 0.71, "Vzz_axis": "at 89° to its shortest bond (to Gd)", "isotope": "17O", "quadrupole_coupling_size_MHz": 1.76, "highest_NQR_line_MHz": 0.49}, "O3": {"Vzz_1e21_V_per_m2": 2.44, "asymmetry": 0.93, "Vzz_axis": "at 88° to its shortest bond (to Gd)", "isotope": "17O", "quadrupole_coupling_size_MHz": 1.51, "highest_NQR_line_MHz": 0.404}}}, "structure": {"cell": {"a": 5.839, "c": 25.449}, "sites": [["Ca", "3a", 0, 0, 0], ["Ca", "3a", 0, 0, 0.1812], ["Ca", "3a", 0, 0, 0.5652], ["Gd", "3a", 0, 0, 0.3083], ["Gd", "3a", 0, 0, 0.4352], ["Gd", "3a", 0, 0, 0.7425], ["Gd", "3a", 0, 0, 0.8732], ["O", "9b", 0.023, 0.6506, 0.0372], ["O", "9b", 0.0411, 0.3372, 0.9236], ["O", "9b", 0.0436, 0.7079, 0.485]], "relaxed_in": "r²SCAN", "starting_structure": "a guess, made by putting other elements into a known structure and scaling its cell"}, "ground_state": {"method": "r²SCAN", "program": "dft", "energy_above_hull_meV_per_atom": 143, "magnetic_order": "antiferromagnetic", "kind_of_order_is_decided_in_this_method": false}, "notes_on_the_results": {"notes": ["By Löwdin's projections, O1's p orbital along the axis of Vzz holds 1.66 electrons, and the two across it 1.67 each on average; O2's p orbital along the axis of Vzz holds 1.66 electrons, and the two across it 1.68 each on average; O3's p orbital along the axis of Vzz holds 1.65 electrons, and the two across it 1.68 each on average. These counts move charge from anions to cations, so they compare only between sites with like neighbours, and to about 0.03 electron. In our tests an imbalance of under 0.2 electron followed the gradient poorly.", "Where the asymmetry is near 1, Vzz's sign and axis say little.", "The remaining notes are on the crystal's structure and ground state.", "The crystal's relaxation moved far from the starting structure.", "The magnetic order is undecided, since the lowest states are too close to rank with confidence.", "The gap depends on the order: in r²SCAN and on the same k-points, another state, with a net moment of 14.0 μB per formula unit, has a gap that is 0.17 eV narrower."]}, "run_times": {"this_property": ["r²SCAN single point with electric field gradients (32 atoms, 98 k-points, spin-polarised): 71 s on 16 vCPUs (AMD EPYC).", "r²SCAN single point (32 atoms, 98 k-points, spin-polarised): 82 s on 16 vCPUs (AMD EPYC).", "Together these used 41 vCPU-minutes."]}}